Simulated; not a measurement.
{"formula": "Cu2Sc2O5", "space_group": "Pna2_1", "property": "orbital make-up of the electronic states", "method": {"name": "r²SCAN, with Löwdin's projections of the states", "program": "our DFT code", "known_error": "In our tests on 61 crystals, our DFT code and VASP agreed within 0.05 eV on a centre and 1 point on a share nine times in ten, but another choice of orbitals often changes a share by 10 to 60% of itself, and typically moves a centre by 0.1 eV, or by 0.3 for an early metal's d and 0.7 for a metal's p."}, "notes": ["Our DFT code projects the states on free atoms' orbitals, made orthogonal by Löwdin's method, and our own script averages over energy, so counts and shares are approximate.", "A shell's centre is the mean energy of the middle 80% of its filled states, over all its element's atoms, and its marks are the means around their 10% and 90% points. Its count includes its share of the bonds, so a formally empty shell has one too.", "What a shell has below the lowest energy that is counted, as in the 2s bands of N, O and F, is left out, so its count can be short.", "Energies are from the valence-band top, and states are counted down to −12 eV. A shell may have gaps between its marks, so its centre is a mean and needn't be a level. Weight in a distant band can pull a mark far out, and the centre too.", "The shares of the highest filled and the lowest empty state are means over any states that are degenerate with them. Those within 0.3 eV can differ, since a flatter band nearby can outweigh that state.", "The rest of the states lies in shells that aren't named, such as most elements' outer s, or in no orbital, as between the atoms. Most metals' empty p shells aren't projected on, so their neighbours' counts and shares take in part of that weight.", "The d shell of Sc is wide enough to take in part of the neighbours' states, so its weight in the filled states can be too high.", "The remaining notes are on the crystal's structure and ground state.", "r²SCAN can choose the wrong magnetic order, or give one to a crystal that really has none."], "caution": "The crystal's structure or ground state is in some doubt; see the notes after the results.", "values": {"filled_shells": {"Cu 3d": {"electrons_per_atom": 9.2, "centre_eV": -2.33, "lower_mark_eV": -4.9, "upper_mark_eV": -0.8}, "Sc 3d": {"electrons_per_atom": 1.2, "centre_eV": -3.84, "lower_mark_eV": -5.6, "upper_mark_eV": -1.6}, "O 2p": {"electrons_per_atom": 5.1, "centre_eV": -3.47, "lower_mark_eV": -5.4, "upper_mark_eV": -1.1}}, "shares_within_0.3_eV_of_the_valence_band_top_percent": {"O 2p": 59, "Cu 3d": 36, "Sc 3d": 2, "the rest": 3}, "shares_within_0.3_eV_of_the_conduction_band_bottom_percent": {"Cu 3d": 58, "O 2p": 31, "Sc 3d": 5, "the rest": 5}, "shares_of_the_highest_filled_state_percent": {"O 2p": 62, "Cu 3d": 34, "Sc 3d": 2, "the rest": 2}, "shares_of_the_lowest_empty_state_percent": {"Cu 3d": 59, "O 2p": 31, "Sc 3d": 5, "the rest": 5}}, "structure": {"cell": {"a": 10.439, "b": 3.217, "c": 12.016}, "sites": [["Cu", "4a", 0.0095, 0.1556, 0], ["Cu", "4a", 0.2398, 0.3517, 0.1099], ["Sc", "4a", 0.0397, 0.2829, 0.7202], ["Sc", "4a", 0.2105, 0.2831, 0.3902], ["O", "4a", 0.0682, 0.2158, 0.1546], ["O", "4a", 0.0799, 0.7736, 0.3574], ["O", "4a", 0.1247, 0.2103, 0.555], ["O", "4a", 0.1703, 0.7857, 0.7524], ["O", "4a", 0.1812, 0.2898, 0.9549]], "relaxed_in": "r²SCAN", "starting_structure": "a measured one from the Crystallography Open Database"}, "ground_state": {"method": "r²SCAN", "program": "our DFT code", "energy_above_hull_meV_per_atom": 40, "magnetic_order": "antiferromagnetic"}, "notes_on_the_results": {"notes": ["The remaining notes are on the crystal's structure and ground state.", "Without a U, the gap in r²SCAN of a compound with moments on an open d shell can be several times too narrow."]}, "run_times": {"this_property": ["Our DFT code, r²SCAN single point with density of states (36 atoms, 72 k-points, 510-point k-mesh for the density of states, spin-polarised): 7.9 min on 16 vCPUs (AMD EPYC)."]}}